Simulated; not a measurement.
{"formula": "Na5CuO2Se", "space_group": "P4/mmm", "property": "elastic stiffness", "method": {"name": "r²SCAN, from the stresses under strains of about 1% with the atoms relaxed, at 0 K", "program": "dft", "known_error": "In our tests of r²SCAN on semiconductors and insulators without moments, the bulk modulus was typically 6% from the measured one (167 crystals), and the shear modulus 4%, mostly too high (57)."}, "notes": ["The constants are the independent ones, in Voigt's notation, with x along a and y in the plane of a and b.", "The first three moduli are a polycrystal's, as Hill's means of Reuss's and Voigt's bounds, and they give the sound speeds and the Debye temperature. The hydrostatic bulk modulus is a single crystal's, in the limit of zero pressure. The minimum conductivity is Cahill's estimate of what vibrations alone would carry in the same solid fully disordered, at high temperature, and isn't the crystal's.", "An elastically stable crystal can still have unstable vibrations.", "The remaining notes are on the crystal's structure and ground state.", "r²SCAN puts Cu's and Ag's filled d levels too high, so such a compound's gap is typically 0.6 to 1.1 eV too narrow, and can close."], "structure": {"cell": {"a": 4.581, "c": 8.166}, "sites": [["Na", "1a", 0, 0, 0], ["Na", "4i", 0, 0.5, 0.2463], ["Cu", "1b", 0, 0, 0.5], ["O", "2g", 0, 0, 0.2816], ["Se", "1c", 0.5, 0.5, 0]], "relaxed_in": "r²SCAN", "starting_structure": "a calculated one, made by putting other elements into a structure from the Materials Project or the Crystallography Open Database and relaxing it with the learned potential PET-OMat"}, "values": {"bulk_modulus_GPa": 39.7, "shear_modulus_GPa": 19.2, "young_modulus_GPa": 49.5, "poisson_ratio": 0.29, "elastically_stable": true, "elastic_constants_GPa": {"C11": 75.0, "C12": 10.8, "C13": 24.9, "C33": 91.4, "C44": 12.3, "C66": 18.6}, "density_g_per_cm3": 2.8, "hydrostatic_bulk_modulus_GPa": 39.1, "bulk_modulus_bounds_GPa": [39.1, 40.3], "shear_modulus_bounds_GPa": [17.6, 20.7], "universal_anisotropy_index": 0.9, "bulk_over_shear_modulus": 2.07, "young_moduli_along_x_y_z_GPa": [68.0, 68.0, 76.9], "linear_compressibilities_along_x_y_z_per_TPa": [10.1, 10.1, 5.45], "longitudinal_sound_speed_km_per_s": 4.82, "transverse_sound_speed_km_per_s": 2.61, "mean_sound_speed_km_per_s": 2.92, "debye_temperature_K": 325, "minimum_lattice_thermal_conductivity_W_per_m_K": 0.78}, "ground_state": {"method": "r²SCAN", "program": "dft", "energy_above_hull_meV_per_atom": 0, "magnetic_order": "none"}, "run_times": {"this_property": ["r²SCAN relaxation in a fixed cell for the elastic constants, 2 runs (9 atoms, 100 k-points, 4 steps): 8 to 13 s each on 16 vCPUs (Intel Xeon).", "r²SCAN relaxation in a fixed cell for the elastic constants, 3 runs (9 atoms, 100 k-points): from 12 s (1 step) to 36 s (4 steps) on 4 vCPUs (Intel Xeon), summing to 72 s.", "Together these used 10 vCPU-minutes."]}}